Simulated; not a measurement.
{"formula": "Sr2ZnZrSe5", "space_group": "Cmc2_1", "property": "relaxed structure and formation energy", "method": {"name": "r²SCAN+rVV10", "program": "dft"}, "notes": ["A learned potential took the relaxation's first steps, and DFT finished it. No distortion of lower symmetry was looked for, except any that an order of spins or orbitals brings, so the crystal may be unstable against one.", "The hull is built from a list of measured and predicted phases of these elements, in the same method. Most of those were relaxed by a learned potential and then loosely by DFT, which in a few left the potential's cell as it was.", "In our tests the cohesive energies of 22 transition metals missed by 0.4 eV per atom on average, and a compound carries its elements' errors in proportion.", "A label such as Sr1 counts that element's sites, in the structure's order.", "Our list of phases has no other structure of this formula, so none was compared."], "caution": "Some of these results are doubtful; see the notes after them.", "structure": {"cell": {"a": 4.036, "b": 17.909, "c": 12.687}, "sites": [["Sr", "4a", 0, 0.1101, 0], ["Sr", "4a", 0, 0.1247, 0.3696], ["Zn", "4a", 0, 0.4436, 0.2408], ["Zr", "4a", 0, 0.2083, 0.6664], ["Se", "4a", 0, 0.057, 0.6334], ["Se", "4a", 0, 0.2863, 0.0228], ["Se", "4a", 0, 0.304, 0.3132], ["Se", "4a", 0, 0.3549, 0.6802], ["Se", "4a", 0, 0.5006, 0.4084]], "relaxed_in": "r²SCAN+rVV10", "before_relaxation": {"source": "a calculated one from the Alexandria database", "space_group": "Cmc2_1", "cell": {"a": 4.073, "b": 18.197, "c": 12.847}, "sites": [["Sr", "4a", 0, 0.1097, 0], ["Sr", "4a", 0, 0.1239, 0.3681], ["Zn", "4a", 0, 0.4401, 0.2384], ["Zr", "4a", 0, 0.2092, 0.6636], ["Se", "4a", 0, 0.0594, 0.6293], ["Se", "4a", 0, 0.2849, 0.02], ["Se", "4a", 0, 0.3025, 0.3096], ["Se", "4a", 0, 0.3548, 0.6785], ["Se", "4a", 0, 0.4993, 0.4051]]}}, "values": {"formation_energy_eV_per_atom": -1.751, "energy_above_hull_meV_per_atom": 18, "cohesive_energy_eV_per_atom": 4.54, "band_gap_eV": 0.79, "gap_is_direct": false, "least_direct_gap_eV": 0.83, "density_g_per_cm3": 5.26, "volume_Å3_per_atom": 25.48, "magnetic_order": "none", "dimensions_of_bonding": 3, "is_polar": true, "nearest_neighbours_Å": {"Zn–Se": 2.36, "Zr–Se": 2.63, "Sr–Se": 3.04}, "neighbours": {"Sr1 and Sr2": "8 Se at 3.04 to 3.56 Å", "Zn": "4 Se (1 at 2.36, 2 at 2.44 and 1 at 2.66 Å) [ZnSe₄, with angles of 95, 101, 112 and 120°]", "Zr": "6 Se at 2.63 to 2.75 Å [ZrSe₆ octahedron, angles 85 to 96°]", "Se1": "2 Zn at 2.44 Å (112° apart), 1 Zr at 2.74 Å and 2 Sr at 3.44 and 3.56 Å", "Se2": "2 Zr at 2.72 Å (96° apart) and 3 Sr (1 at 3.17 and 2 at 3.22 Å)", "Se3": "1 Zn at 2.66 Å, 2 Zr at 2.75 Å and 3 Sr (1 at 3.29 and 2 at 3.47 Å)", "Se4": "1 Zr at 2.63 Å and 4 Sr (2 at 3.11 and 2 at 3.16 Å)", "Se5": "1 Zn at 2.36 Å and 4 Sr (2 at 3.04 and 2 at 3.06 Å)"}, "shortest_distances_of_other_pairs_Å": {"Zn–Zr": 3.52, "Sr–Zn": 3.98}, "lowest_mixture_of_other_formulas": [{"formula": "SrZrSe3", "space_group": "Pnma", "share_of_atoms": 0.556, "formation_energy_eV_per_atom": -1.897, "structure_is_from": "the Materials Project"}, {"formula": "SrSe", "space_group": "Fm-3m", "share_of_atoms": 0.222, "formation_energy_eV_per_atom": -2.388, "structure_is_from": "the Materials Project"}, {"formula": "ZnSe", "space_group": "F-43m", "share_of_atoms": 0.222, "formation_energy_eV_per_atom": -0.828, "structure_is_from": "the Materials Project"}], "energy_above_that_mixture_meV_per_atom": 18}, "notes_on_the_results": {"notes": ["Through its 8 Se, Sr1 shares faces with 3 Sr, edges with 3 Sr, 2 Zn and 3 Zr, and corners with 4 Sr, 2 Zn and 3 Zr. Through its 8 Se, Sr2 shares faces with 3 Sr and 1 Zr, edges with 3 Sr and 2 Zr, and corners with 4 Sr, 5 Zn and 2 Zr. Through its 4 Se, Zn shares edges with 2 Sr and 2 Zr, and corners with 7 Sr and 2 Zn (Zn–Se–Zn 112°). Through its 6 Se, Zr shares a face with 1 Sr, edges with 5 Sr, 2 Zn and 2 Zr, and corners with 5 Sr.", "The formation energy is relative to fcc Sr (ferromagnetic in r²SCAN+rVV10, unlike the real metal; the moments lower that metal by about 8 meV per Sr atom), hcp Zn, ω-Zr (lower in r²SCAN+rVV10 than its usual form) and trigonal Se.", "No moments survive from a start with parallel spins.", "The band gap is indirect, from Γ to the zone-boundary point k = (0, 1, 0). The least direct gap lies at Γ. Here k is in the reciprocal axes of the conventional cell.", "At its size, the gap in r²SCAN+rVV10 is typically 20 to 40% too narrow, by our tests, and can be under half the real one."], "on_the_method": {"known_error": "On compounds with a large volume per atom in our tests, it missed measured formation enthalpies by 0.06 eV per atom and volumes by 1.7% on average. Its competing phases and elements may have used any of our builds. Put on one zero, their energies agreed within 0.13 meV per atom in nine of ten, but about one magnetic run in fifty ended in another state."}}, "run_times": {"relaxation_and_ground_state": ["The learned potential PET-MAD, first guess at the structure, which DFT may not use (18 atoms): 17 s on 4 vCPUs (AMD EPYC).", "r²SCAN+rVV10 single point (18 atoms, 20 k-points, spin-polarised): 34 s on 4 vCPUs (AMD EPYC).", "r²SCAN+rVV10 single point, 2 runs (18 atoms): 19 s (120 k-points) and 24 s (160 k-points) on 16 vCPUs (AMD EPYC).", "r²SCAN+rVV10 relaxation (18 atoms, 81 k-points, 7 steps): 29 s on 16 vCPUs (AMD EPYC).", "r²SCAN+rVV10 single point with band energies, 2 runs (18 atoms, 81 k-points): 14 s (bands at 8 k-points) and 31 s (bands at 69 k-points) on 16 vCPUs (AMD EPYC).", "Together these used 35 vCPU-minutes."]}}